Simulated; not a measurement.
{"formula": "NaAg2SnCl8", "space_group": "P2/m", "property": "effective masses", "method": {"name": "r²SCAN+rVV10 without spin–orbit coupling or phonons, as the bare bands' conductivity masses, averaged over each edge's carriers at 300 K", "program": "The DFT code and BoltzTraP2 26.3.1"}, "notes": ["A carrier's mass is the harmonic mean over directions.", "The distance to the next band is the least at one k-point, among the states within 0.1 eV of the edge.", "The moments are held in their order, which a real crystal may have lost at 300 K. Another order, even of nearly the same energy, can halve or double a heavy mass.", "Values are capped at 50 mₑ. A heavier mass is only rough, and the interpolation's noise can make it far too light.", "The remaining notes are on the crystal's structure and ground state.", "r²SCAN+rVV10 can choose the wrong magnetic order, or give one to a crystal that really has none."], "caution": "Some of these results are doubtful; see the notes after them.", "values": {"electron_mass_mₑ": 4.9, "electron_masses_by_direction_mₑ": {"along b": 2.0, "at 20° from [101]": 10, "at 17° from [10−1]": "over 50"}, "electron_density_of_states_mass_mₑ": 6.1, "effective_density_of_conduction_states_at_300_K_per_cm3": 3.7e+20, "distance_to_the_next_conduction_band_of_its_spin_eV": 1.6, "hole_mass_mₑ": 9.8, "hole_masses_by_direction_mₑ": {"along b": 3.6, "at 22° from [101]": "over 50", "at 19° from [10−1]": "over 50"}, "hole_density_of_states_mass_mₑ": 11, "effective_density_of_valence_states_at_300_K_per_cm3": 9.7e+20, "distance_to_the_next_valence_band_of_its_spin_eV": 0.06}, "structure": {"cell": {"a": 6.031, "b": 7.757, "c": 6.354, "beta": 95.45}, "sites": [["Na", "1a", 0, 0, 0], ["Ag", "2l", 0.5, 0.2403, 0.5], ["Sn", "1b", 0, 0.5, 0], ["Cl", "2m", 0.2478, 0, 0.3687], ["Cl", "2n", 0.2619, 0.5, 0.3413], ["Cl", "4o", 0.225, 0.2786, 0.8553]], "relaxed_in": "r²SCAN+rVV10", "starting_structure": "a calculated one from the Alexandria database"}, "ground_state": {"method": "r²SCAN+rVV10", "program": "dft", "energy_above_hull_meV_per_atom": 41, "magnetic_order": "antiferromagnetic", "kind_of_order_is_decided_in_this_method": false}, "notes_on_the_results": {"notes": ["Electrons: 1.96 mₑ along b, 10.3 at 20° from [101] and 350 at 17° from [10−1], with a harmonic mean of 4.92. Their density-of-states mass, with all bands and valleys, is 6.05 mₑ. At the edge's own wavevector, the next band of its spin lies 1.99 eV higher. Among the states within 0.1 eV of the edge, that vertical distance falls to about 1.60 eV.", "Holes: 3.63 mₑ along b, 51 at 22° from [101] and 98 at 19° from [10−1], with a harmonic mean of 9.82. Their density-of-states mass, with all bands and valleys, is 11.5 mₑ. At the edge's own wavevector, the next band of its spin lies 0.08 eV lower. Among the states within 0.1 eV of the edge, that vertical distance falls to about 0.06 eV.", "The gap of these bands, 0.18 eV, is well under HSE06's, 0.37, so their edges may be other states than the real ones, or have other shapes.", "The magnetic cell is twice as large as the crystal's primitive cell. That folds the bands, so the next band can be the same one, brought from another wavevector.", "The remaining notes are on the crystal's structure and ground state.", "The crystal's strongest bonds, judged by their lengths, formed layers before its relaxation, and now form a three-dimensional network.", "The magnetic order is undecided, since the lowest states are too close to rank with confidence.", "In r²SCAN+rVV10, a gap as narrow as this crystal's is often half the real one, or less."], "on_the_method": {"known_error": "We have no test on magnets or on bands as narrow as its electrons' and holes', whose masses depend strongly on the functional, and whose real carriers often hop as small polarons."}}, "run_times": {"this_property": ["r²SCAN+rVV10 single point with band energies, 6 runs (24 atoms, 144 k-points, spin-polarised): from 45 s (bands at 232 k-points) to 3.9 min (bands at 320 k-points) on 16 vCPUs, summing to 11 min.", "BoltzTraP2, band interpolation and Boltzmann transport (24 atoms, 8 bands, 434 irreducible k-points): 5 s on 4 vCPUs (AMD EPYC).", "Together these used 2.9 vCPU-hours."]}}